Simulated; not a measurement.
{"formula": "SrGeBi", "space_group": "Cmcm", "property": "orbital make-up of the electronic states", "method": {"name": "r²SCAN+rVV10, with Löwdin's projections of the states", "program": "our DFT code", "known_error": "In our tests on 61 crystals, our DFT code and VASP agreed within 0.05 eV on a centre and 1 point on a share nine times in ten, but another choice of orbitals often changes a share by 10 to 60% of itself, and typically moves a centre by 0.1 eV, or by 0.3 for an early metal's d and 0.7 for a metal's p."}, "notes": ["Our DFT code projects the states on free atoms' orbitals, made orthogonal by Löwdin's method, and our own script averages over energy, so counts and shares are approximate.", "A shell's centre is the mean energy of the middle 80% of its filled states, over all its element's atoms, and its marks are the means around their 10% and 90% points. Its count includes its share of the bonds, so a formally empty shell has one too.", "Energies are from the Fermi level, and states are counted down to −17 eV. A shell may have gaps between its marks, so its centre is a mean and needn't be a level. Weight in a distant band can pull a mark far out, and the centre too.", "Densities of states are of both spins, and are converged to about 5%, except beside narrow peaks and in dips. Those at the Fermi level are averaged over about 0.1 eV, so beside a steep edge they take in its tail.", "The rest of the states lies in shells that aren't named, such as most elements' outer s, or in no orbital, as between the atoms. Most metals' empty p shells aren't projected on, so their neighbours' counts and shares take in part of that weight.", "The empty d shell of Sr is projected on for the shares, and not for the counts.", "The d shell of Sr is wide enough to take in part of the neighbours' states, so its weight at the Fermi level can be too high.", "These states are calculated without spin–orbit coupling, which would split Bi 6p."], "structure": {"cell": {"a": 4.5, "b": 19.058, "c": 4.155}, "sites": [["Sr", "4c", 0, 0.0966, 0.25], ["Ge", "4c", 0, 0.4609, 0.25], ["Bi", "4c", 0, 0.2806, 0.25]], "relaxed_in": "r²SCAN+rVV10", "starting_structure": "a calculated one from the Alexandria database"}, "values": {"filled_shells": {"Ge 4s": {"electrons_per_atom": 1.6, "centre_eV": -8.2, "lower_mark_eV": -10.5, "upper_mark_eV": -3.7}, "Ge 4p": {"electrons_per_atom": 3.3, "centre_eV": -2.34, "lower_mark_eV": -6.4, "upper_mark_eV": -0.6}, "Bi 6s": {"electrons_per_atom": 1.9, "centre_eV": -10.86, "lower_mark_eV": -12.4, "upper_mark_eV": -6.7}, "Bi 6p": {"electrons_per_atom": 3.5, "centre_eV": -2.52, "lower_mark_eV": -5.6, "upper_mark_eV": -0.6}}, "states_at_the_fermi_level_per_eV_per_atom": 0.39, "mean_states_per_eV_per_atom_in_ranges_from_the_fermi_level": {"−1.5 to 0 eV": 0.53, "−0.3 to 0 eV": 0.41, "0 to 0.3 eV": 0.4, "0 to 1.5 eV": 0.49}, "shares_at_the_fermi_level_percent": {"Bi 6p": 35, "Ge 4p": 30, "Sr 4d": 25, "Bi 6s": 3, "Ge 4s": 3, "the rest": 4}, "states_at_the_fermi_level_per_eV_per_atom_of_its_element": {"Sr 4d": 0.29, "Ge 4s": 0.034, "Ge 4p": 0.35, "Bi 6s": 0.04, "Bi 6p": 0.41}}, "ground_state": {"method": "r²SCAN+rVV10", "program": "our DFT code", "energy_above_hull_meV_per_atom": 144, "magnetic_order": "none"}, "notes_on_the_results": {"notes": ["Within 1.5 eV of the Fermi level the density of states, per eV and atom and averaged over about 0.1 eV, is highest (0.64) at −0.55 eV. Within 1.5 eV of the Fermi level it is lowest (0.39) at +0.05 eV."]}, "run_times": {"this_property": ["Our DFT code, r²SCAN+rVV10 single point with density of states, 2 runs (6 atoms, 576 k-points, 3,600-point k-mesh for the density of states): 45 to 55 s each on 16 vCPUs (Intel Xeon).", "Of these, the runs added for the analysis of the shells (methods run: r²SCAN+rVV10) used 12 vCPU-minutes.", "Of these, the runs added for the analysis of the Fermi level (methods run: r²SCAN+rVV10) used 15 vCPU-minutes.", "A calculation may also rest on runs that weren't added for it."]}}